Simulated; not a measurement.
{"material": "CoAl(110) on Ta-ended Ta₂N(10−11) (ε-Fe₂N structure)", "family": "metal films on conducting carbides and nitrides", "design": {"metal": "CoAl(110)", "substrate": "Ta2N(10-11):Ta"}, "interface": "CoAl(110) on Ta-ended Ta₂N(10−11) (ε-Fe₂N structure)", "metal_structure": "caesium chloride", "model": "A clean film on a clean face, at 0 K. It is strained to a common cell with at least six of its atoms to a layer, and never to a smaller one or a multiple of that, even where the two lattices match, so it usually meets the face at many different sites. The work of adhesion is the work to part them, or twice the metal's surface energy if that is less. The contact angle follows from it by the Young–Dupré equation.", "method": "r²SCAN+rVV10 with PAW at 450 eV, in the DFT code. The learned potential PET-MAD searched for the face's reconstruction and the film's placing, and DFT relaxed the lowest that it found, with the ceramic's lower half held and the film's outer layers rigid. There is no dipole correction. The metal's surface energy is for the film's own strain, by r²SCAN+rVV10, with its own PAW datasets and a smooth cutoff centred on 510 eV. The crystal was strained in the plane as the film is, and its planes' spacing was relaxed. A slab of eight such planes, with one cell in the plane and so no room to reconstruct, was relaxed, and counted from that crystal. With no strain that method gives 2.66 J/m², against 2.67 at 450 eV in the DFT code. Each material's crystal, the ceramic's surface energy and an insulator's band edges were calculated once beforehand, and aren't among this design's timed runs. The crystals and edges are from the DFT code, and a surface energy whose method isn't given above is from the DFT code.", "check_against_measurements": {"summary": "The work of adhesion was compared with published wetting, mostly read at second hand (Samsonov 1980, Xiao 1996, Nicholas 1998, Frage 2002, and others). Nearly all is of liquid drops, whose works were divided by 0.78, the median ratio of the liquids' measured tensions to the calculated surface energies. Only six pairs on these crystals were scored, too few for a verdict. Changes between Ag, Cu, Co and Ni on TiN were 0.89 J/m² off, against 1.68 for predicting none. The one change of substrate was 2.7 J/m² off, against a single doubtful angle for Co on ZrN, so the least change is supported only for a change of metal. On TiN and TiC, Ag, Cu, Co and Sn came out 0.5 to 1.2 J/m² too high. Pairs that reacted in the laboratory or were disputed were left out, though some are allowed here, such as Co on TiC. The angle was not scored, and the height is unchecked. Those six are all on the rock salt structure. Two that were found later, Cu on Mo₂C and Ag on Ti₂SnC, were missed by 0.1 and 0.2 J/m². The second was calculated to wet fully, so its value is just twice silver's surface energy. The other structures are unchecked, as are films of Sb, Bi and compounds.", "properties": {"work of adhesion": {"bar": "missed, with an error in a change of 1.30 J/m² where at most 0.45 was allowed, on 4 independent changes where 8 were needed", "least_change_taken_as_resolved": "1.5 J/m²"}}}, "warnings": ["This face's ending names its highest atoms, or an ionic crystal's highest cation, which needn't make up its whole outer plane.", "The film is perfectly ordered, and none of its elements is let gather at a face. Its contact angle is only formal."], "caution": "Some of these results are doubtful; see the notes after them.", "work_of_adhesion_J_per_m2": 4.12, "work_to_part_J_per_m2": 4.12, "work_to_part_before_sides_relax_J_per_m2": 5.16, "work_to_part_by_PET_MAD_J_per_m2": 3.57, "given_back_as_sides_relax_J_per_m2": {"film": 0.77, "ceramic": 0.28}, "contact_angle_degrees": 51, "metal_surface_energy_J_per_m2": 2.53, "ceramic_surface_energy_mean_of_both_faces_J_per_m2": 3.28, "first_layer_above_highest_ceramic_atom_angstrom": 1.88, "first_layer_to_nearest_ceramic_atom": {"Al–Ta": {"least_angstrom": 2.51, "mean_angstrom": 2.77, "film_atoms": 10, "film_atoms_near_the_least": 7, "near_means_within_angstrom": 0.35}, "Al–N": {"least_angstrom": 3.18, "mean_angstrom": 3.88, "film_atoms": 10, "film_atoms_near_the_least": 2, "near_means_within_angstrom": 0.35}, "Co–Ta": {"least_angstrom": 2.26, "mean_angstrom": 2.6, "film_atoms": 10, "film_atoms_near_the_least": 7, "near_means_within_angstrom": 0.35}, "Co–N": {"least_angstrom": 3.24, "mean_angstrom": 3.66, "film_atoms": 10, "film_atoms_near_the_least": 5, "near_means_within_angstrom": 0.35}}, "in_the_top_angstrom_of_a_cell_of_the_bare_face": "3 Ta", "area_angstrom2": 106.4, "film_principal_strains": [0.0113, -0.0633], "angle_as_laid_between_film_shortest_in_plane_bond_and_face_shortest_repeat_degrees": 56.8, "k_mesh": [5, 2, 1], "crystals": ["Ta₂N is indexed in P-31m, with a = 5.279 Å, c = 4.921 Å, as DFT relaxed it. It started from the Materials Project's entry mp-1079438, which PET-MAD relaxed first.", "CoAl is indexed in Pm-3m, with a = 2.818 Å, as DFT relaxed it. It started from the Materials Project's entry mp-284, which PET-MAD relaxed first."], "structure_relaxed_by_PET_MAD": {"cell_angstrom": [[1.931, -4.913, 0.0], [17.789, 9.826, 0.0], [0.0, 0.0, 28.088]], "elements": ["Ta", "Ta", "Ta", "Ta", "Ta", "Ta", "Ta", "Ta", "Ta", "N", "N", "N", "Ta", "Ta", "Ta", "N", "N", "N", "Ta", "Ta", "Ta", "N", "N", "N", "Ta", "Ta", "Ta", "Ta", "Ta", "Ta", "Ta", "Ta", "Ta", "Ta", "Ta", "Ta", "N", "N", "N", "Ta", "Ta", "Ta", "N", "N", "N", "Ta", "Ta", "Ta", "N", "N", "N", "Ta", "Ta", "Ta", "Ta", "Ta", "Ta", "Ta", "Ta", "Ta", "Ta", "Ta", "Ta", "N", "N", "N", "Ta", "Ta", "Ta", "N", "N", "N", "Ta", "Ta", "Ta", "N", "N", "N", "Ta", "Ta", "Ta", "Al", "Al", "Al", "Al", "Al", "Al", "Al", "Al", "Al", "Al", "Co", "Co", "Co", "Co", "Co", "Co", "Co", "Co", "Co", "Co", "Al", "Al", "Al", "Al", "Al", "Al", "Al", "Al", "Al", "Al", "Co", "Co", "Co", "Co", "Co", "Co", "Co", "Co", "Co", "Co", "Al", "Al", "Al", "Al", "Al", "Al", "Al", "Al", "Al", "Al", "Co", "Co", "Co", "Co", "Co", "Co", "Co", "Co", "Co", "Co", "Al", "Al", "Al", "Al", "Al", "Al", "Al", "Al", "Al", "Al", "Co", "Co", "Co", "Co", "Co", "Co", "Co", "Co", "Co", "Co"], "positions_angstrom": [[12.227, 3.287, 14.485], [17.48, 8.37, 14.555], [7.326, -1.937, 14.566], [9.575, 2.712, 14.149], [14.786, 7.624, 14.199], [4.439, -2.087, 14.242], [7.367, 0.862, 13.828], [12.586, 5.998, 13.845], [2.041, -3.71, 13.778], [9.399, 0.815, 13.28], [14.68, 5.79, 13.294], [2.186, 0.954, 13.354], [11.529, 0.696, 13.166], [16.832, 5.606, 13.37], [4.272, 0.772, 13.074], [13.0, 2.245, 12.809], [18.25, 7.211, 12.878], [5.863, 2.164, 12.752], [7.239, 3.805, 12.52], [14.411, 3.888, 12.578], [1.916, -0.99, 12.62], [9.358, 3.674, 12.246], [16.544, 3.73, 12.268], [4.076, -1.199, 12.281], [11.475, 3.512, 11.888], [16.754, 8.457, 11.935], [6.237, -1.351, 11.947], [9.174, 1.724, 11.364], [14.438, 6.668, 11.378], [3.863, -3.131, 11.379], [13.512, 1.499, 10.906], [18.759, 6.434, 10.938], [6.285, 1.485, 10.873], [9.186, 4.559, 10.25], [16.396, 4.583, 10.292], [3.897, -0.344, 10.28], [11.331, 4.453, 9.996], [18.548, 4.453, 9.996], [6.046, -0.46, 9.996], [8.183, -0.565, 9.728], [13.469, 4.348, 9.728], [0.966, -0.565, 9.728], [9.654, 0.958, 9.438], [14.94, 5.871, 9.438], [2.437, 0.958, 9.438], [11.115, 2.492, 9.107], [16.401, 7.405, 9.107], [5.829, -2.422, 9.107], [13.24, 2.412, 8.883], [18.526, 7.325, 8.883], [6.024, 2.412, 8.883], [8.162, 2.275, 8.646], [13.448, 7.188, 8.646], [2.876, -2.638, 8.646], [11.168, 5.369, 8.083], [18.385, 5.369, 8.083], [5.882, 0.456, 8.083], [9.98, 0.173, 7.452], [15.266, 5.086, 7.452], [2.764, 0.173, 7.452], [13.033, 3.26, 6.89], [18.319, 8.173, 6.89], [7.748, -1.654, 6.89], [7.951, 3.155, 6.614], [15.168, 3.155, 6.614], [2.665, -1.759, 6.614], [10.087, 3.144, 6.505], [15.373, 8.058, 6.505], [4.801, -1.769, 6.505], [11.641, 4.616, 6.042], [18.858, 4.616, 6.042], [6.356, -0.297, 6.042], [7.845, 1.229, 5.957], [13.131, 6.143, 5.957], [2.559, -3.684, 5.957], [9.898, 1.328, 5.5], [15.183, 6.242, 5.5], [2.681, 1.328, 5.5], [11.942, 1.009, 5.64], [17.228, 5.922, 5.64], [4.726, 1.009, 5.64], [21.062, 5.609, 16.43], [24.722, 7.031, 16.879], [28.482, 8.623, 16.583], [32.242, 9.981, 16.557], [36.032, 11.491, 16.415], [22.015, 3.149, 16.179], [25.679, 4.684, 16.267], [29.459, 6.077, 16.531], [33.256, 7.445, 16.612], [37.031, 9.043, 16.484], [19.716, 3.623, 16.798], [23.386, 5.107, 16.498], [27.088, 6.671, 16.305], [30.793, 8.0, 16.58], [34.633, 9.486, 16.363], [20.628, 1.16, 16.231], [24.395, 2.679, 16.612], [28.001, 4.166, 16.537], [29.953, 10.445, 15.539], [33.66, 11.95, 16.464], [19.125, 4.888, 18.59], [22.862, 6.309, 18.596], [26.632, 7.821, 18.557], [30.364, 9.299, 18.524], [34.144, 10.732, 18.5], [20.109, 2.351, 18.603], [23.826, 3.886, 18.551], [27.586, 5.385, 18.523], [31.347, 6.788, 18.536], [35.105, 8.291, 18.502], [21.493, 4.35, 18.555], [25.261, 5.799, 18.652], [28.985, 7.324, 18.602], [32.72, 8.761, 18.59], [36.486, 10.252, 18.537], [22.456, 1.925, 18.526], [26.189, 3.429, 18.661], [27.99, 9.778, 18.625], [31.802, 11.228, 18.633], [35.536, 12.706, 18.572], [21.003, 5.59, 20.596], [24.754, 7.064, 20.596], [28.505, 8.538, 20.596], [32.256, 10.012, 20.596], [36.006, 11.486, 20.596], [21.969, 3.133, 20.596], [25.72, 4.607, 20.596], [29.47, 6.081, 20.596], [33.221, 7.555, 20.596], [36.972, 9.029, 20.596], [19.611, 3.625, 20.596], [23.362, 5.098, 20.596], [27.112, 6.572, 20.596], [30.863, 8.046, 20.596], [34.614, 9.52, 20.596], [20.576, 1.168, 20.596], [24.327, 2.642, 20.596], [28.078, 4.116, 20.596], [29.898, 10.503, 20.596], [33.648, 11.977, 20.596], [19.128, 4.853, 22.588], [22.879, 6.327, 22.588], [26.63, 7.801, 22.588], [30.38, 9.275, 22.588], [34.131, 10.749, 22.588], [20.093, 2.396, 22.588], [23.844, 3.87, 22.588], [27.595, 5.344, 22.588], [31.346, 6.818, 22.588], [35.096, 8.292, 22.588], [21.486, 4.362, 22.588], [25.237, 5.836, 22.588], [28.988, 7.31, 22.588], [32.738, 8.783, 22.588], [36.489, 10.257, 22.588], [22.452, 1.905, 22.588], [26.202, 3.379, 22.588], [28.022, 9.766, 22.588], [31.773, 11.24, 22.588], [35.524, 12.714, 22.588]]}, "structure_relaxed_by_DFT": {"cell_angstrom": [[1.931, -4.913, 0.0], [17.789, 9.826, 0.0], [0.0, 0.0, 28.088]], "elements": ["Ta", "Ta", "Ta", "Ta", "Ta", "Ta", "Ta", "Ta", "Ta", "N", "N", "N", "Ta", "Ta", "Ta", "N", "N", "N", "Ta", "Ta", "Ta", "N", "N", "N", "Ta", "Ta", "Ta", "Ta", "Ta", "Ta", "Ta", "Ta", "Ta", "Ta", "Ta", "Ta", "N", "N", "N", "Ta", "Ta", "Ta", "N", "N", "N", "Ta", "Ta", "Ta", "N", "N", "N", "Ta", "Ta", "Ta", "Ta", "Ta", "Ta", "Ta", "Ta", "Ta", "Ta", "Ta", "Ta", "N", "N", "N", "Ta", "Ta", "Ta", "N", "N", "N", "Ta", "Ta", "Ta", "N", "N", "N", "Ta", "Ta", "Ta", "Al", "Al", "Al", "Al", "Al", "Al", "Al", "Al", "Al", "Al", "Co", "Co", "Co", "Co", "Co", "Co", "Co", "Co", "Co", "Co", "Al", "Al", "Al", "Al", "Al", "Al", "Al", "Al", "Al", "Al", "Co", "Co", "Co", "Co", "Co", "Co", "Co", "Co", "Co", "Co", "Al", "Al", "Al", "Al", "Al", "Al", "Al", "Al", "Al", "Al", "Co", "Co", "Co", "Co", "Co", "Co", "Co", "Co", "Co", "Co", "Al", "Al", "Al", "Al", "Al", "Al", "Al", "Al", "Al", "Al", "Co", "Co", "Co", "Co", "Co", "Co", "Co", "Co", "Co", "Co"], "positions_angstrom": [[12.199, 3.262, 14.488], [17.446, 8.362, 14.52], [7.297, -1.854, 14.534], [9.556, 2.751, 14.124], [14.772, 7.606, 14.203], [4.43, -2.043, 14.23], [7.351, 0.927, 13.805], [12.56, 5.988, 13.841], [2.015, -3.706, 13.751], [9.38, 0.829, 13.278], [14.651, 5.772, 13.277], [2.157, 0.972, 13.348], [11.51, 0.726, 13.152], [16.823, 5.604, 13.277], [4.253, 0.774, 13.057], [12.974, 2.254, 12.783], [18.233, 7.211, 12.854], [5.824, 2.18, 12.746], [7.23, 3.828, 12.461], [14.414, 3.866, 12.522], [1.913, -1.001, 12.568], [9.342, 3.704, 12.224], [16.54, 3.724, 12.244], [4.066, -1.191, 12.248], [11.482, 3.56, 11.879], [16.753, 8.459, 11.915], [6.226, -1.343, 11.909], [9.182, 1.741, 11.351], [14.447, 6.664, 11.372], [3.882, -3.127, 11.371], [13.487, 1.511, 10.896], [18.75, 6.44, 10.915], [6.29, 1.496, 10.871], [9.178, 4.555, 10.23], [16.391, 4.569, 10.254], [3.895, -0.343, 10.255], [11.331, 4.453, 9.996], [18.548, 4.453, 9.996], [6.046, -0.46, 9.996], [8.183, -0.565, 9.728], [13.469, 4.348, 9.728], [0.966, -0.565, 9.728], [9.654, 0.958, 9.438], [14.94, 5.871, 9.438], [2.437, 0.958, 9.438], [11.115, 2.492, 9.107], [16.401, 7.405, 9.107], [5.829, -2.422, 9.107], [13.24, 2.412, 8.883], [18.526, 7.325, 8.883], [6.024, 2.412, 8.883], [8.162, 2.275, 8.646], [13.448, 7.188, 8.646], [2.876, -2.638, 8.646], [11.168, 5.369, 8.083], [18.385, 5.369, 8.083], [5.882, 0.456, 8.083], [9.98, 0.173, 7.452], [15.266, 5.086, 7.452], [2.764, 0.173, 7.452], [13.033, 3.26, 6.89], [18.319, 8.173, 6.89], [7.748, -1.654, 6.89], [7.951, 3.155, 6.614], [15.168, 3.155, 6.614], [2.665, -1.759, 6.614], [10.087, 3.144, 6.505], [15.373, 8.058, 6.505], [4.801, -1.769, 6.505], [11.641, 4.616, 6.042], [18.858, 4.616, 6.042], [6.356, -0.297, 6.042], [7.845, 1.229, 5.957], [13.131, 6.143, 5.957], [2.559, -3.684, 5.957], [9.898, 1.328, 5.5], [15.183, 6.242, 5.5], [2.681, 1.328, 5.5], [11.942, 1.009, 5.64], [17.228, 5.922, 5.64], [4.726, 1.009, 5.64], [21.112, 5.573, 16.418], [24.78, 6.991, 16.82], [28.57, 8.6, 16.589], [32.322, 9.946, 16.543], [36.082, 11.441, 16.384], [22.052, 3.116, 16.216], [25.736, 4.641, 16.358], [29.561, 6.05, 16.497], [33.319, 7.396, 16.564], [37.08, 9.004, 16.48], [19.755, 3.582, 16.74], [23.431, 5.068, 16.457], [27.178, 6.642, 16.255], [30.886, 7.972, 16.576], [34.679, 9.432, 16.379], [20.699, 1.115, 16.171], [24.439, 2.631, 16.564], [28.063, 4.139, 16.49], [30.092, 10.333, 15.428], [33.735, 11.915, 16.436], [19.19, 4.85, 18.555], [22.923, 6.277, 18.563], [26.69, 7.793, 18.527], [30.419, 9.263, 18.506], [34.2, 10.693, 18.488], [20.169, 2.325, 18.57], [23.887, 3.854, 18.514], [27.651, 5.35, 18.499], [31.401, 6.748, 18.52], [35.162, 8.25, 18.489], [21.553, 4.32, 18.53], [25.321, 5.775, 18.606], [29.037, 7.286, 18.562], [32.782, 8.719, 18.551], [36.548, 10.221, 18.5], [22.514, 1.892, 18.49], [26.252, 3.393, 18.613], [28.041, 9.747, 18.598], [31.855, 11.189, 18.595], [35.594, 12.669, 18.538], [21.052, 5.557, 20.574], [24.803, 7.031, 20.574], [28.554, 8.505, 20.574], [32.305, 9.979, 20.574], [36.055, 11.453, 20.574], [22.018, 3.1, 20.574], [25.768, 4.574, 20.574], [29.519, 6.048, 20.574], [33.27, 7.522, 20.574], [37.021, 8.996, 20.574], [19.66, 3.592, 20.574], [23.41, 5.066, 20.574], [27.161, 6.54, 20.574], [30.912, 8.014, 20.574], [34.663, 9.488, 20.574], [20.625, 1.135, 20.574], [24.376, 2.609, 20.574], [28.126, 4.083, 20.574], [29.946, 10.47, 20.574], [33.697, 11.944, 20.574], [19.177, 4.82, 22.566], [22.928, 6.294, 22.566], [26.678, 7.768, 22.566], [30.429, 9.242, 22.566], [34.18, 10.716, 22.566], [20.142, 2.363, 22.566], [23.893, 3.837, 22.566], [27.644, 5.311, 22.566], [31.394, 6.785, 22.566], [35.145, 8.259, 22.566], [21.535, 4.329, 22.566], [25.286, 5.803, 22.566], [29.036, 7.277, 22.566], [32.787, 8.75, 22.566], [36.538, 10.224, 22.566], [22.5, 1.872, 22.566], [26.251, 3.346, 22.566], [28.071, 9.733, 22.566], [31.822, 11.207, 22.566], [35.573, 12.681, 22.566]]}, "notes_on_the_results": {"warnings": ["The first layer has been pulled out of shape. For 1 of its 10 Co, the nearest atom of the film's other layers is 3.28 Å away, against 2.39 Å as it was laid. Parting the film just behind that layer wasn't calculated.", "To fit the cell, the film's area is reduced by over 5%. The metal's surface energy is that strained film's. The comparison with measurements used unstrained ones, so it doesn't test this one.", "The work to part, the contact angle and any cap on the work of adhesion are the strained film's too. A thick film or a drop would shed the strain, and its values would need a less strained cell."]}, "run_times": ["search of a film's placings with PET-MAD (161 atoms): 106 s on 16 vCPUs (Intel Xeon).", "r²SCAN+rVV10 relaxation of a slab, 5 runs (80 to 161 atoms): 68 to 1,128 s each on 16 vCPUs (AMD EPYC).", "r²SCAN+rVV10 relaxation of a metal's crystal and slab, 2 runs (16 atoms): 21 to 31 s each on 16 vCPUs (AMD EPYC)."]}